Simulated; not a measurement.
{"formula": "CaAsS3", "space_group": "P2_1/c", "property": "infrared spectrum", "method": {"name": "r²SCAN, from the harmonic vibrations at Γ and the Born charges", "program": "dft", "known_error": "In our tests of r²SCAN on 200 measured infrared and Raman lines of 41 crystals, half of the frequencies were within 1.6% and nine in ten within 7%, soft ones worst, but no intensity was compared with a measurement."}, "notes": ["By symmetry, the optical modes are 15Ag + 15Bg, seen in Raman spectra alone; and 14Au + 13Bu, seen in infrared spectra alone.", "Only a few kinds of bond are examined in naming a mode's motion, so it may also stretch others.", "The lines are at their harmonic, transverse frequencies. Stability away from Γ wasn't calculated. Intensities are areas, averaged over directions and for a mole of the formula as it's written. A relative one has the largest as 100, and is null where symmetry forbids the line. Brackets give the direction of the field that is absorbed. Only the main shares of the kinetic energy are given.", "The remaining notes are on the crystal's structure and ground state.", "The gap in r²SCAN is typically 20 to 30% too narrow, by our tests."], "caution": "Some of these results are doubtful; see the notes after them.", "structure": {"cell": {"a": 6.731, "b": 7.373, "c": 11.407, "beta": 123.82}, "sites": [["Ca", "4e", 0.2137, 0.1201, 0.2565], ["As", "4e", 0.1474, 0.6151, 0.0712], ["S", "4e", 0.0791, 0.1813, 0.9255], ["S", "4e", 0.2822, 0.7032, 0.9485], ["S", "4e", 0.406, 0.0152, 0.767]], "relaxed_in": "r²SCAN", "starting_structure": "a calculated one from the Alexandria database"}, "values": {"infrared_active_lines": 27, "strongest_line_cm-1": 237, "its_intensity_km_per_mol": 222, "total_intensity_km_per_mol": 1423, "highest_polar_longitudinal_frequency_cm-1": 461, "lines": [{"frequency_cm-1": 36, "symmetry": "Au (∥ b)", "relative_intensity": 0, "raman_active": false, "kinetic_energy": "S 52%, Ca 30%, As 17%"}, {"frequency_cm-1": 63, "symmetry": "Bg", "relative_intensity": null, "raman_active": true, "kinetic_energy": "S 56%, Ca 30%", "motion": "turns As₂S₆ groups"}, {"frequency_cm-1": 68, "symmetry": "Bu (⊥ b)", "relative_intensity": 6, "raman_active": false, "kinetic_energy": "As 54%, S 39%", "motion": "shifts As₂S₆ groups"}, {"frequency_cm-1": 80, "symmetry": "Au (∥ b)", "relative_intensity": 1, "raman_active": false, "kinetic_energy": "As 36%, Ca 34%, S 30%"}, {"frequency_cm-1": 84, "symmetry": "Ag", "relative_intensity": null, "raman_active": true, "kinetic_energy": "Ca 62%, S 28%"}, {"frequency_cm-1": 91, "symmetry": "Ag", "relative_intensity": null, "raman_active": true, "kinetic_energy": "Ca 46%, S 40%"}, {"frequency_cm-1": 95, "symmetry": "Bg", "relative_intensity": null, "raman_active": true, "kinetic_energy": "S 45%, As 28%, Ca 28%"}, {"frequency_cm-1": 98, "symmetry": "Ag", "relative_intensity": null, "raman_active": true, "kinetic_energy": "S 53%, Ca 24%, As 22%", "motion": "turns As₂S₆ groups"}, {"frequency_cm-1": 98, "symmetry": "Au (∥ b)", "relative_intensity": 0, "raman_active": false, "kinetic_energy": "As 52%, S 33%", "motion": "shifts As₂S₆ groups"}, {"frequency_cm-1": 99, "symmetry": "Bu (⊥ b)", "relative_intensity": 69, "raman_active": false, "kinetic_energy": "Ca 68%, S 23%"}, {"frequency_cm-1": 109, "symmetry": "Bg", "relative_intensity": null, "raman_active": true, "kinetic_energy": "S 57%, Ca 32%", "motion": "turns As₂S₆ groups"}, {"frequency_cm-1": 115, "symmetry": "Ag", "relative_intensity": null, "raman_active": true, "kinetic_energy": "S 55%, Ca 33%"}, {"frequency_cm-1": 119, "symmetry": "Au (∥ b)", "relative_intensity": 0, "raman_active": false, "kinetic_energy": "S 66%, Ca 18%, As 16%", "motion": "bends As₂S₆ groups"}, {"frequency_cm-1": 121, "symmetry": "Bu (⊥ b)", "relative_intensity": 14, "raman_active": false, "kinetic_energy": "S 75%, Ca 21%", "motion": "bends As₂S₆ groups"}, {"frequency_cm-1": 128, "symmetry": "Au (∥ b)", "relative_intensity": 28, "raman_active": false, "kinetic_energy": "Ca 64%, S 24%"}, {"frequency_cm-1": 131, "symmetry": "Bu (⊥ b)", "relative_intensity": 23, "raman_active": false, "kinetic_energy": "S 60%, Ca 33%", "motion": "bends As₂S₆ groups"}, {"frequency_cm-1": 135, "symmetry": "Bg", "relative_intensity": null, "raman_active": true, "kinetic_energy": "Ca 48%, S 39%"}, {"frequency_cm-1": 137, "symmetry": "Ag", "relative_intensity": null, "raman_active": true, "kinetic_energy": "S 69%, Ca 29%", "motion": "turns As₂S₆ groups"}, {"frequency_cm-1": 143, "symmetry": "Bg", "relative_intensity": null, "raman_active": true, "kinetic_energy": "S 69%, Ca 27%"}, {"frequency_cm-1": 145, "symmetry": "Bu (⊥ b)", "relative_intensity": 13, "raman_active": false, "kinetic_energy": "Ca 49%, S 35%, As 16%"}, {"frequency_cm-1": 147, "symmetry": "Ag", "relative_intensity": null, "raman_active": true, "kinetic_energy": "Ca 57%, As 23%, S 20%"}, {"frequency_cm-1": 148, "symmetry": "Au (∥ b)", "relative_intensity": 0, "raman_active": false, "kinetic_energy": "S 64%, Ca 34%", "motion": "bends As₂S₆ groups"}, {"frequency_cm-1": 155, "symmetry": "Bu (⊥ b)", "relative_intensity": 37, "raman_active": false, "kinetic_energy": "S 45%, Ca 34%, As 21%", "motion": "bends As₂S₆ groups"}, {"frequency_cm-1": 158, "symmetry": "Au (∥ b)", "relative_intensity": 5, "raman_active": false, "kinetic_energy": "S 67%, Ca 21%", "motion": "bends As₂S₆ groups"}, {"frequency_cm-1": 159, "symmetry": "Bg", "relative_intensity": null, "raman_active": true, "kinetic_energy": "S 74%, As 18%", "motion": "bends As₂S₆ groups"}, {"frequency_cm-1": 159, "symmetry": "Ag", "relative_intensity": null, "raman_active": true, "kinetic_energy": "S 81%", "motion": "bends As₂S₆ groups"}, {"frequency_cm-1": 162, "symmetry": "Bg", "relative_intensity": null, "raman_active": true, "kinetic_energy": "Ca 73%, S 16%"}, {"frequency_cm-1": 171, "symmetry": "Au (∥ b)", "relative_intensity": 6, "raman_active": false, "kinetic_energy": "S 72%, Ca 16%", "motion": "bends As₂S₆ groups"}, {"frequency_cm-1": 175, "symmetry": "Ag", "relative_intensity": null, "raman_active": true, "kinetic_energy": "S 79%, As 16%", "motion": "bends As₂S₆ groups"}, {"frequency_cm-1": 177, "symmetry": "Bu (⊥ b)", "relative_intensity": 14, "raman_active": false, "kinetic_energy": "S 85%", "motion": "bends As₂S₆ groups"}, {"frequency_cm-1": 192, "symmetry": "Bg", "relative_intensity": null, "raman_active": true, "kinetic_energy": "S 72%, As 18%", "motion": "bends As₂S₆ groups"}, {"frequency_cm-1": 196, "symmetry": "Au (∥ b)", "relative_intensity": 5, "raman_active": false, "kinetic_energy": "S 82%", "motion": "bends As₂S₆ groups"}, {"frequency_cm-1": 197, "symmetry": "Bu (⊥ b)", "relative_intensity": 20, "raman_active": false, "kinetic_energy": "S 83%", "motion": "bends As₂S₆ groups"}, {"frequency_cm-1": 206, "symmetry": "Ag", "relative_intensity": null, "raman_active": true, "kinetic_energy": "S 88%", "motion": "bends As₂S₆ groups"}, {"frequency_cm-1": 211, "symmetry": "Au (∥ b)", "relative_intensity": 2, "raman_active": false, "kinetic_energy": "S 81%", "motion": "bends As₂S₆ groups"}, {"frequency_cm-1": 214, "symmetry": "Ag", "relative_intensity": null, "raman_active": true, "kinetic_energy": "S 80%", "motion": "bends As₂S₆ groups"}, {"frequency_cm-1": 214, "symmetry": "Bg", "relative_intensity": null, "raman_active": true, "kinetic_energy": "S 79%", "motion": "bends As₂S₆ groups"}, {"frequency_cm-1": 217, "symmetry": "Bu (⊥ b)", "relative_intensity": 34, "raman_active": false, "kinetic_energy": "S 75%, Ca 18%", "motion": "bends As₂S₆ groups"}, {"frequency_cm-1": 220, "symmetry": "Bg", "relative_intensity": null, "raman_active": true, "kinetic_energy": "S 78%", "motion": "bends As₂S₆ groups"}, {"frequency_cm-1": 229, "symmetry": "Bu (⊥ b)", "relative_intensity": 52, "raman_active": false, "kinetic_energy": "S 70%, Ca 21%", "motion": "bends As₂S₆ groups"}, {"frequency_cm-1": 230, "symmetry": "Ag", "relative_intensity": null, "raman_active": true, "kinetic_energy": "S 64%, Ca 19%, As 17%", "motion": "bends As₂S₆ groups"}, {"frequency_cm-1": 237, "symmetry": "Au (∥ b)", "relative_intensity": 100, "raman_active": false, "kinetic_energy": "S 64%, Ca 24%", "motion": "bends As₂S₆ groups"}, {"frequency_cm-1": 239, "symmetry": "Bg", "relative_intensity": null, "raman_active": true, "kinetic_energy": "S 74%, Ca 21%", "motion": "bends As₂S₆ groups"}, {"frequency_cm-1": 291, "symmetry": "Bg", "relative_intensity": null, "raman_active": true, "kinetic_energy": "As 61%, S 38%", "motion": "stretches As–As"}, {"frequency_cm-1": 292, "symmetry": "Ag", "relative_intensity": null, "raman_active": true, "kinetic_energy": "As 61%, S 38%", "motion": "stretches As–As"}, {"frequency_cm-1": 380, "symmetry": "Au (∥ b)", "relative_intensity": 16, "raman_active": false, "kinetic_energy": "S 94%", "motion": "stretches As–S symmetrically"}, {"frequency_cm-1": 384, "symmetry": "Bu (⊥ b)", "relative_intensity": 18, "raman_active": false, "kinetic_energy": "S 94%", "motion": "stretches As–S symmetrically"}, {"frequency_cm-1": 407, "symmetry": "Bg", "relative_intensity": null, "raman_active": true, "kinetic_energy": "S 77%, As 23%", "motion": "stretches As–S symmetrically"}, {"frequency_cm-1": 408, "symmetry": "Ag", "relative_intensity": null, "raman_active": true, "kinetic_energy": "S 77%, As 23%", "motion": "stretches As–S symmetrically"}, {"frequency_cm-1": 425, "symmetry": "Ag", "relative_intensity": null, "raman_active": true, "kinetic_energy": "S 63%, As 37%", "motion": "stretches As–S antisymmetrically"}, {"frequency_cm-1": 432, "symmetry": "Bu (⊥ b)", "relative_intensity": 84, "raman_active": false, "kinetic_energy": "S 63%, As 37%", "motion": "stretches As–S antisymmetrically"}, {"frequency_cm-1": 437, "symmetry": "Bg", "relative_intensity": null, "raman_active": true, "kinetic_energy": "S 65%, As 35%", "motion": "stretches As–S antisymmetrically"}, {"frequency_cm-1": 439, "symmetry": "Ag", "relative_intensity": null, "raman_active": true, "kinetic_energy": "S 65%, As 35%", "motion": "stretches As–S antisymmetrically"}, {"frequency_cm-1": 441, "symmetry": "Au (∥ b)", "relative_intensity": 36, "raman_active": false, "kinetic_energy": "S 62%, As 38%", "motion": "stretches As–S antisymmetrically"}, {"frequency_cm-1": 444, "symmetry": "Bg", "relative_intensity": null, "raman_active": true, "kinetic_energy": "S 62%, As 37%", "motion": "stretches As–S antisymmetrically"}, {"frequency_cm-1": 448, "symmetry": "Bu (⊥ b)", "relative_intensity": 46, "raman_active": false, "kinetic_energy": "S 61%, As 38%", "motion": "stretches As–S antisymmetrically"}, {"frequency_cm-1": 451, "symmetry": "Au (∥ b)", "relative_intensity": 11, "raman_active": false, "kinetic_energy": "S 63%, As 37%", "motion": "stretches As–S antisymmetrically"}]}, "ground_state": {"method": "r²SCAN", "program": "dft", "energy_above_hull_meV_per_atom": 53, "magnetic_order": "none"}, "notes_on_the_results": {"notes": ["The second strongest line, at 432 cm⁻¹, is 84% as strong as the strongest, so a small error could make them change places.", "The Born charges, as means over directions and each element's atoms, are 2.56 for Ca, 2.23 for As and −1.59 for S. A line's dipole needn't follow from the mean Born charges, since their principal values run from −2.30 to −1.11 for S."]}, "run_times": {"this_property": ["r²SCAN DFPT Γ-point phonons, permittivity and Born charges with their ground state (20 atoms, 36 k-points, further k-points of its own for the field's response): 34 s on 16 vCPUs (AMD EPYC)."]}}